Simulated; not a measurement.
{"formula": "C6H3N3O9", "space_group": "P2_1", "property": "electric field gradients and quadrupole couplings", "method": {"name": "r²SCAN+rVV10", "program": "dft", "known_error": "In our tests on 74 crystals, 83 quadrupole couplings of various elements lay typically 10% from the measured ones, and within 25% four times in five, though small ones can be far off."}, "notes": ["The gradients are for atoms at rest. Vzz is the tensor's principal value of largest size. A coupling is the size of eQVzz/h, for the isotope's tabulated quadrupole moment Q (Stone, IAEA, INDC(NDS)-0833, 2021). A site's number counts its element's sites in the structure's order.", "Our tests had no ²H, and no ¹⁴N in a molecule. Where water or a CH₃, NH₃ or NH₄ group turns, a measured coupling is an average, and can be far smaller.", "The remaining notes are on the crystal's structure and ground state.", "In a crystal of molecules, the gap in r²SCAN+rVV10 was typically 35 to 45% narrower than by G₀W₀ in our tests."], "caution": "Some of these results are doubtful; see the notes after them.", "values": {"sites": {"C1": {"Vzz_1e21_V_per_m2": -2.93, "asymmetry": 0.8}, "C2": {"Vzz_1e21_V_per_m2": 2.98, "asymmetry": 0.41}, "C3": {"Vzz_1e21_V_per_m2": -2.8, "asymmetry": 0.98}, "C4": {"Vzz_1e21_V_per_m2": 3.36, "asymmetry": 0.34}, "C5": {"Vzz_1e21_V_per_m2": 2.99, "asymmetry": 0.42}, "C6": {"Vzz_1e21_V_per_m2": -2.94, "asymmetry": 0.9}, "H1": {"Vzz_1e21_V_per_m2": 2.58, "asymmetry": 0.16, "isotope": "2H", "quadrupole_coupling_size_MHz": 0.179, "highest_NQR_line_MHz": 0.141}, "H2": {"Vzz_1e21_V_per_m2": 2.67, "asymmetry": 0.17, "isotope": "2H", "quadrupole_coupling_size_MHz": 0.184, "highest_NQR_line_MHz": 0.146}, "H3": {"Vzz_1e21_V_per_m2": 2.75, "asymmetry": 0.15, "isotope": "2H", "quadrupole_coupling_size_MHz": 0.19, "highest_NQR_line_MHz": 0.149}, "O1": {"Vzz_1e21_V_per_m2": -22.7, "asymmetry": 0.65, "isotope": "17O", "quadrupole_coupling_size_MHz": 14.1, "highest_NQR_line_MHz": 3.94}, "O2": {"Vzz_1e21_V_per_m2": 13.6, "asymmetry": 0.23, "isotope": "17O", "quadrupole_coupling_size_MHz": 8.4, "highest_NQR_line_MHz": 2.49}, "O3": {"Vzz_1e21_V_per_m2": 13.4, "asymmetry": 0.1, "isotope": "17O", "quadrupole_coupling_size_MHz": 8.32, "highest_NQR_line_MHz": 2.49}, "O4": {"Vzz_1e21_V_per_m2": -22.6, "asymmetry": 0.62, "isotope": "17O", "quadrupole_coupling_size_MHz": 14.0, "highest_NQR_line_MHz": 3.94}, "O5": {"Vzz_1e21_V_per_m2": 20.0, "asymmetry": 0.97, "isotope": "17O", "quadrupole_coupling_size_MHz": 12.4, "highest_NQR_line_MHz": 3.29}, "O6": {"Vzz_1e21_V_per_m2": -22.1, "asymmetry": 0.68, "isotope": "17O", "quadrupole_coupling_size_MHz": 13.7, "highest_NQR_line_MHz": 3.82}, "O7": {"Vzz_1e21_V_per_m2": 13.5, "asymmetry": 0.22, "isotope": "17O", "quadrupole_coupling_size_MHz": 8.38, "highest_NQR_line_MHz": 2.49}, "O8": {"Vzz_1e21_V_per_m2": 19.8, "asymmetry": 0.96, "isotope": "17O", "quadrupole_coupling_size_MHz": 12.2, "highest_NQR_line_MHz": 3.26}, "O9": {"Vzz_1e21_V_per_m2": 19.9, "asymmetry": 0.93, "isotope": "17O", "quadrupole_coupling_size_MHz": 12.3, "highest_NQR_line_MHz": 3.3}, "N1": {"Vzz_1e21_V_per_m2": -1.49, "asymmetry": 0.89, "Vzz_axis": "at 56° to its shortest bond (to O)", "isotope": "14N", "quadrupole_coupling_size_MHz": 0.735, "highest_NQR_line_MHz": 0.715}, "N2": {"Vzz_1e21_V_per_m2": -1.62, "asymmetry": 0.61, "Vzz_axis": "at 61° to its shortest bond (to O)", "isotope": "14N", "quadrupole_coupling_size_MHz": 0.801, "highest_NQR_line_MHz": 0.723}, "N3": {"Vzz_1e21_V_per_m2": 1.56, "asymmetry": 0.86, "Vzz_axis": "at 29° to its shortest bond (to O)", "isotope": "14N", "quadrupole_coupling_size_MHz": 0.772, "highest_NQR_line_MHz": 0.745}}}, "structure": {"cell": {"a": 8.057, "b": 6.166, "c": 9.035, "beta": 108.01}, "sites": [["C", "2a", 0.0562, 0, 0.181], ["C", "2a", 0.0661, 0.8833, 0.715], ["C", "2a", 0.1159, 0.3453, 0.3297], ["C", "2a", 0.121, 0.5505, 0.866], ["C", "2a", 0.1754, 0.1486, 0.28], ["C", "2a", 0.1859, 0.7354, 0.8126], ["H", "2a", 0.2385, 0.8191, 0.1713], ["H", "2a", 0.3435, 0.42, 0.4416], ["H", "2a", 0.3787, 0.8878, 0.7949], ["O", "2a", 0.0358, 0.2186, 0.5999], ["O", "2a", 0.1079, 0.8242, 0.1276], ["O", "2a", 0.2241, 0.4845, 0.4168], ["O", "2a", 0.2319, 0.2182, 0.9642], ["O", "2a", 0.29, 0.0681, 0.6643], ["O", "2a", 0.3388, 0.506, 0.0969], ["O", "2a", 0.3546, 0.7626, 0.8554], ["O", "2a", 0.4084, 0.9333, 0.2801], ["O", "2a", 0.4617, 0.2308, 0.411], ["N", "2a", 0.132, 0.0671, 0.6565], ["N", "2a", 0.2398, 0.4152, 0.9823], ["N", "2a", 0.3553, 0.1025, 0.3252]], "relaxed_in": "r²SCAN+rVV10", "starting_structure": "a measured one from the Crystallography Open Database"}, "ground_state": {"method": "r²SCAN+rVV10", "program": "dft", "energy_above_hull_meV_per_atom": 625, "magnetic_order": "none"}, "notes_on_the_results": {"notes": ["By Löwdin's projections, N1's p orbital along the axis of Vzz holds 1.11 electrons, and the two across it 1.07 each on average; N2's p orbital along the axis of Vzz holds 1.12 electrons, and the two across it 1.06 each on average; N3's p orbital along the axis of Vzz holds 0.98 electrons, and the two across it 1.14 each on average. These counts move charge from anions to cations, so they compare only between sites with like neighbours, and to about 0.03 electron. In our tests an imbalance of under 0.2 electron followed the gradient poorly.", "Where the asymmetry is near 1, Vzz's sign and axis say little.", "The remaining notes are on the crystal's structure and ground state.", "Its volume ends 7% smaller and its cell's c ends 7% shorter than in the measured structure from which it began. The calculation leaves out thermal and zero-point expansion."]}, "run_times": {"this_property": ["r²SCAN+rVV10 single point with electric field gradients (42 atoms, 100 k-points): 25 s on 16 vCPUs (Intel Xeon).", "r²SCAN+rVV10 single point (42 atoms, 100 k-points): 61 s on 16 vCPUs (Intel Xeon).", "Together these used 23 vCPU-minutes."]}}